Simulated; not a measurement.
{"formula": "CaMg14TiO16", "space_group": "Pmmm", "property": "band gap", "method": {"name": "HSE06, without phonons or spin–orbit coupling", "program": "dft", "known_error": "In our tests on seven magnetic oxides of Ti or V, HSE06's gap was 0.9 to 2.2 eV wider than the measured one."}, "notes": ["HSE06 can hold up moments and open a false gap in a compound that is really a metal, as many with one d electron or a mixed valence are.", "The remaining notes are on the crystal's structure and ground state.", "r²SCAN+U can choose the wrong magnetic order, or give one to a crystal that really has none."], "caution": "The crystal's structure or ground state is in some doubt; see the notes after the results.", "structure": {"cell": {"a": 4.278, "b": 8.544, "c": 8.547}, "sites": [["Ca", "1a", 0, 0, 0], ["Mg", "1e", 0, 0.5, 0], ["Mg", "1g", 0, 0.5, 0.5], ["Mg", "2o", 0.5, 0.2568, 0], ["Mg", "2p", 0.5, 0.253, 0.5], ["Mg", "2s", 0.5, 0, 0.2515], ["Mg", "2t", 0.5, 0.5, 0.2508], ["Mg", "4u", 0, 0.255, 0.2532], ["Ti", "1c", 0, 0, 0.5], ["O", "1b", 0.5, 0, 0], ["O", "1d", 0.5, 0, 0.5], ["O", "1f", 0.5, 0.5, 0], ["O", "1h", 0.5, 0.5, 0.5], ["O", "2m", 0, 0.2642, 0], ["O", "2n", 0, 0.2622, 0.5], ["O", "2q", 0, 0, 0.2573], ["O", "2r", 0, 0.5, 0.2508], ["O", "4v", 0.5, 0.2494, 0.2501]], "relaxed_in": "r²SCAN+U (U = 1.4 eV on Ti)", "starting_structure": "a calculated one from the Alexandria database"}, "values": {"band_gap_eV": 1.4, "gap_type": null, "least_direct_gap_eV": null, "sizes_of_the_largest_moments_within_atomic_spheres_μB": {"Ti": 1.26}}, "ground_state": {"method": "r²SCAN+U", "program": "dft", "energy_above_hull_meV_per_atom": 70, "band_gap_eV": 1.09, "magnetic_order": "antiferromagnetic"}, "notes_on_the_results": {"notes": ["Whether the gap is direct is left open, since the calculated cell, of 64 atoms, is nearly 32 copies of a smaller one, whose bands it folds together.", "The remaining notes are on the crystal's structure and ground state.", "The lowest calculated mixture of competing phases rests on the fitted energy of Ti, with which that metal's compounds are usually off by 0.1 eV for each of its atoms, and seldom by over 0.3. Alloys and other metal-rich compounds of Ti are left out in r²SCAN+U, and one of them might lower the mixture."]}, "run_times": {"this_property": ["HSE06 single point with band energies, 2 runs (64 atoms, 6 k-points, bands at 4 k-points, spin-polarised): 44 to 45 s each on 32 vCPUs (AMD EPYC).", "PBEsol+U single point, 2 runs (64 atoms, 6 k-points, spin-polarised): 22 to 24 s each on 4 vCPUs (AMD EPYC).", "PBEsol+U search for the lowest filling of the orbitals (64 atoms, 6 k-points, spin-polarised, light settings): 69 s on 16 vCPUs (AMD EPYC).", "Together these used 69 vCPU-minutes."]}}